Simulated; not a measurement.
{"formula": "Zr3Nb", "space_group": "Cmcm", "property": "optical response and colour of a metal", "method": {"name": "r²SCAN", "program": "dft", "known_error": "In our tests on 21 metals, its reflectance near 633 nm missed the measured one by 4 percentage points in the median, but by 19 to 28 in copper, TiN and AuAl₂, and in an earlier test by 38 in VN."}, "notes": ["The spectrum is that of independent particles, without local fields or spin–orbit coupling. The free electrons' damping isn't calculated, but taken as 0.1 eV. The transitions between bands are smeared by 0.1 eV, and their lifetimes, which would smooth peaks and dips, are left out.", "A reflectance is a flat surface's at normal incidence, and the colour is that of its mirror reflection in daylight. They and ε are means over polarisations. The film is free-standing and has that mean ε, and the sunlight is AM1.5G. The sphere is far smaller than the wavelength, and a value for a range is a mean over photon energy.", "The lowest plasmon is taken as the first energy at which ε₁ rises through zero with an ε₂ under 2, or under 5 if that zero is sharp. The strongest peak of energy loss can lie far higher. Over 8 eV ε₁ often grazes zero, so the plasmon can be many eV wide, and another zero could have counted. Its energy hasn't been tested against measurement."], "values": {"unscreened_plasma_energy_of_free_electrons_eV": 3.26, "least_unscreened_plasma_energy_over_polarisations_eV": 2.96, "polarisation_of_plasmon_and_onset": "along b", "lowest_plasmon_eV": 9.69, "interband_onset_eV": null, "reflectance_percent": {"450 nm": 56, "550 nm": 60, "633 nm": 63, "650 nm": 63}, "permittivity_at_633_nm": {"ε1": -6.2, "ε2": 26}, "interband_ε2": {"0.5 eV": 103, "0.75 eV": 73, "1 eV": 51, "1.25 eV": 52, "1.5 eV": 40, "2 eV": 26, "3 eV": 19, "5 eV": 8.9}, "plasmonic_quality_−ε1/ε2_at_633_nm": 0.24, "colour_CIELAB": {"L*": 82, "a*": 0, "b*": 3, "C*": 4}, "sunlight_absorbed_by_an_opaque_piece_percent": 35, "daylight_through_a_10_nm_film_percent": 18, "width_of_hyperbolic_range_eV": 0.0, "absorption_of_a_small_sphere_in_water_um2_per_um3": {"400 to 700 nm": 12, "700 to 1350 nm": 3.4}, "mean_interband_ε2_from_800_to_2500_nm": 61}, "structure": {"cell": {"a": 7.955, "b": 9.373, "c": 4.718}, "sites": [["Zr", "4c", 0, 0.1151, 0.25], ["Zr", "8g", 0.2155, 0.3845, 0.25], ["Nb", "4c", 0, 0.6702, 0.25]], "relaxed_in": "r²SCAN", "starting_structure": "a calculated one from the Alexandria database"}, "ground_state": {"method": "r²SCAN", "program": "dft", "energy_above_hull_meV_per_atom": 85, "magnetic_order": "none"}, "notes_on_the_results": {"notes": ["The free electrons' plasma energy is 3.26 eV (3.4 along a, 3.4 along b and 3.0 along c). The plasmon is given for light polarised along b, where the crystal conducts best. That polarisation's ε₁ first rises through zero at 0.42 eV, but with an ε₂ of 123 that is too damped to count as a plasmon. The lowest zero that is sharp, or has little loss, is the plasmon at 9.69 eV.", "For light polarised along b, the ε₂ of the transitions between bands is already over 1 at 0.3 eV, the lowest energy that is looked at, so no onset is given. A clear window, in which it stays under 1 just above the plasmon, is looked for only where the plasmon lies under 5 eV.", "At 633 nm, depending on the polarisation, it reflects 59% along a, 64% along b and 65% along c, a contrast of 6 points.", "The absorption of a small sphere of it in water has no strong, clear peak between 0.5 and 5 eV, but rises to 59 μm² per μm³ by 5 eV. The sphere's plasmon needs ε₁ near −3.5 and a small ε₂.", "From 0.87 eV to 1.30 eV, ε₁ is negative for one polarisation and positive for another, and that is the widest of several such stretches. But to count as hyperbolic it has to be larger in size than ε₂ in both, and no such range is 0.05 eV wide. Within that stretch it comes nearest at 1.17 eV, where ε is 3.3 + 40i along a, 6.9 + 53i along b and −8.1 + 67i along c."]}, "run_times": {"this_property": ["r²SCAN single point with independent-particle optics (8 atoms, 336 k-points, 168-point k-mesh for the optics, 143 bands, k·p interpolation between the k-points): 97 s on 4 vCPUs (AMD EPYC)."]}}